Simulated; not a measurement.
{"property": "binding energies and charge levels of a defect pair", "host": "rhombohedral LaAlO₃", "formula": "LaAlO3", "space_group": "R-3c", "defect": "an interstitial H next to an interstitial H", "symbol": "H_i–H_i", "method": "The defects' values and the gaps are calculated by DFT, and not measured. The main ones are the hybrid HSE06's, with PBE0's and r²SCAN's beside them where those were obtained. The program is the DFT code, a plane-wave PAW code, at 420 eV, with one mean-value k-point in each supercell. In every functional the cell is held at r²SCAN's lattice, and the host's sites and the distances between them are r²SCAN's. At each charge r²SCAN relaxed many starts in the small cell (sites, bonds made or broken, spins and random moves), and the best of those in the main cell. HSE06 then relaxed the best few at the charges that might be stable, with further starts where a carrier might settle on one atom. PBE0, whose gap is wider, relaxed HSE06's lowest states again. Charged cells have Kumagai and Oba's correction (Phys. Rev. B 89, 195205), by our own code, with the static permittivity. Band edges are the perfect crystal's in the same functional, a hybrid's from a coarse mesh plus r²SCAN's change to a fine one, and they aren't shifted to the measured gap. A hybrid's band edges have the atoms where its own relaxed perfect supercell has them. As a check of the size, r²SCAN's lowest structures were relaxed again in the large cell. There is no spin–orbit coupling, dispersion term or vibrational energy. Each run's spin is collinear and fixed. Open shells with no net spin were tried only on dangling bonds in a covalent crystal, or where some moments had turned over by themselves. Holes on separate anions were mostly tried only with parallel spins, so their net spin is undecided.", "known_error": "Against 60 measured levels of pairs, most of them in Si and none a deep one in an oxide, this method's HSE06 missed by 0.09 eV on average and by at most 0.42, so close levels or spins may be in the wrong order, and 14 of the 60 came out metastable or at or beyond a band's edge. Against 18 measured binding energies HSE06 missed by 0.21 eV on average and by at most 0.74, nearly always binding too strongly. Other functionals' values weren't checked against measurements. Levels in wide-gap oxides and nitrides are probably less sure, since they move with the share of exact exchange. The large cell moved about 95% of r²SCAN's levels and bindings by 0.09 eV or less, though it tends to move a layered host's further. Searching 61 defects again, with three times the random moves, found a lower state in HSE06 for 5 of them, by 0.2 to 0.5 eV, and at 7 of 183 stable charges.", "definitions": "The two parts are nearest neighbours of their kinds of site, and an interstitial lies beside its partner or on an atom beside it. A binding energy is the separate parts' energy less the pair's, so it's positive where they attract. At a fixed charge the parts share it in the cheapest way that their counted states allow, which may leave a hole (h⁺) or an electron (e⁻) to the crystal. At a given Fermi level each has its own stable charge, and electrons come and go at that level. A neutral defect is the lowest of its neutral state and its charged ones with their carriers given to the crystal, at the band's edge or self-trapped. Each charge has the lowest sites, shape and spin that were found for it, so a level may join states on unlike sites. Levels are thermodynamic. Stable charges, structures and unlabelled values are HSE06's. A level at or just beyond an edge is of a localised state, and may lie inside the real gap, above all where HSE06's is too narrow. Another functional's values are for the same charges, from its own valence band, and may lie outside its own gap. They're left out where no such state was obtained in it, or its lowest isn't counted. A state isn't counted if a carrier has over 30% of its weight spread on the far half of the atoms, so shallow, hydrogen-like levels are missing, and such a donor or acceptor shows as charged across the gap. Nor is one in which the host breaks down at an extreme charge, by joining its anions with more holes than the parts bring or by further atoms leaving their sites, though most that have a milder charge's shape do count, as do most pairs with v_O at +2. Such states weren't searched in full. Where a note says that a state is so much lower as another defect, with its parts further apart or in a distorted cell, that is before any charge correction. A state's energy is its cell's less the perfect cell's, with its electrons exchanged at the valence band's top and no reservoir for its atoms. Its nearest atoms are in Å from its middle. An atom's moment is the spin in its share of the cell, which can be a neighbour's dangling bond's. A small v is a vacancy.", "notes_with_values_in_HSE06_unless_they_name_another_method": ["Some of these results are doubtful; see the notes after them."], "band_gap_eV": {"HSE06": 5.46, "PBE0": 6.2, "r2SCAN": 4.4}, "binding_energies": {"at_fixed_charge": [{"reaction": "H_i(+1) + H_i(+1) → H_i–H_i(+2)", "binding_eV": {"HSE06": 0.06, "PBE0": 0.06, "r2SCAN": 0.06, "r2SCAN_in_the_large_cell": 0.07}}, {"reaction": "H_i(-1) + H_i(+1) → H_i–H_i(0)", "binding_eV": {"HSE06": 1.92, "PBE0": 1.93, "r2SCAN": 1.91, "r2SCAN_in_the_large_cell": 1.92}}, {"reaction": "H_i(-1) + H_i(-1) → H_i–H_i(-2)", "binding_eV": {"HSE06": -0.29, "PBE0": -0.29, "r2SCAN": -0.46, "r2SCAN_in_the_large_cell": -0.38}}], "by_fermi_level_in_HSE06": [{"fermi_level": "the valence band's top", "reaction": "H_i(+1) + H_i(+1) → H_i–H_i(+2)", "binding_eV": {"HSE06": 0.06}}, {"fermi_level": "mid-gap", "reaction": "H_i(+1) + H_i(+1) → H_i–H_i(+2)", "binding_eV": {"HSE06": 0.06}}, {"fermi_level": "the conduction band's bottom", "reaction": "H_i(-1) + H_i(-1) → H_i–H_i(-2)", "binding_eV": {"HSE06": -0.29}}], "between_neutral_defects_in_HSE06": {"binding_eV": {"HSE06": 4.01}, "with_their_carriers_in_the_crystal": []}}, "stable_charges_in_HSE06": [2, 0, -2], "charge_transition_levels": [{"transition": "(+2/0)", "above_valence_band_eV": {"HSE06": 3.37, "PBE0": 3.75, "r2SCAN": 2.51, "r2SCAN_in_the_large_cell": 2.53}, "below_conduction_band_in_HSE06_eV": 2.1}, {"transition": "(0/-2)", "above_valence_band_eV": {"HSE06": 5.4, "PBE0": 5.8, "r2SCAN": 4.63, "r2SCAN_in_the_large_cell": 4.6}, "below_conduction_band_in_HSE06_eV": 0.06}], "levels_of_metastable_charges_between": [{"transition": "(+2/+1)", "above_valence_band_eV": {"HSE06": 4.82, "r2SCAN": 3.82}, "below_conduction_band_in_HSE06_eV": 0.65}, {"transition": "(+1/0)", "above_valence_band_eV": {"HSE06": 1.92, "r2SCAN": 1.21}, "below_conduction_band_in_HSE06_eV": 3.55}], "parts_alone": {"H_i": {"stable_charges_in_HSE06": [1, -1], "charge_transition_levels": [{"transition": "(+1/-1)", "above_valence_band_eV": {"HSE06": 4.3, "PBE0": 4.69, "r2SCAN": 3.44, "r2SCAN_in_the_large_cell": 3.45}, "below_conduction_band_in_HSE06_eV": 1.16}], "levels_of_metastable_charges_between": [{"transition": "(+1/0)", "above_valence_band_eV": {"HSE06": 5.34, "r2SCAN": 4.36}, "below_conduction_band_in_HSE06_eV": 0.12}, {"transition": "(0/-1)", "above_valence_band_eV": {"HSE06": 3.26, "r2SCAN": 2.52}, "below_conduction_band_in_HSE06_eV": 2.21}]}}, "states": [{"method": "HSE06", "charge": 2, "stable_for_fermi_levels_eV": [0.0, 3.37], "net_spin_μB": 0, "structure": "One H lies between the sites, with 1 O at 0.97 Å. One H lies between the sites, with 1 O at 0.97 Å. Those two atoms are 2.28 Å apart.", "energy_eV": {"HSE06": -35.18}, "of_which_Kumagai_Oba_correction_eV": 0.306, "nearest_atoms": ["H 0.91 0.43 -0.54", "H -0.91 -0.43 0.54", "O 1.47 0.92 -1.16", "O -1.47 -0.92 1.16", "O -1.11 0.54 -0.92", "O 1.11 -0.54 0.92", "Al -2.78 0.04 -0.05", "Al 2.79 -0.04 0.05", "Al -0.06 1.57 -2.22", "Al 0.06 -1.57 2.22", "La -0.03 1.75 1.24", "La 0.03 -1.75 -1.24", "O -2.55 1.54 1.10", "O 2.56 -1.54 -1.10", "O -2.81 -1.55 -1.08", "O 2.81 1.55 1.09", "O 0.13 -0.01 -3.26", "O -0.13 0.01 3.26", "O -0.14 3.08 -1.07", "O 0.14 -3.08 1.07", "O -4.16 -0.61 1.02", "O 4.16 0.61 -1.02", "La -2.72 -3.17 1.09", "La 2.73 3.17 -1.09", "La -2.71 0.03 3.33", "La 2.71 -0.03 -3.33"], "next_state_found": {"method": "HSE06", "higher_by_eV": {"HSE06": 0.12}, "net_spin_μB": 0, "structure": "One H lies between the sites, with 1 O at 0.98 Å. One H lies between the sites, with 1 O at 0.98 Å. Those two atoms are 2.17 Å apart."}}, {"method": "HSE06", "charge": 1, "stable_for_fermi_levels_eV": null, "net_spin_μB": 1, "structure": "One H lies between the sites, with 1 O at 1.07 Å. One H lies between the sites, with 1 O at 1.07 Å. Those two atoms are 1.49 Å apart. Its largest moments, in μB, are 0.21 on H, 0.21 on H, 0.14 on O and 0.14 on O.", "energy_eV": {"HSE06": -30.363}, "of_which_Kumagai_Oba_correction_eV": 0.095}, {"method": "HSE06", "charge": 0, "stable_for_fermi_levels_eV": [3.37, 5.4], "net_spin_μB": 0, "structure": "One H lies between the sites, with 1 H at 0.75 Å and 1 O at 1.68 Å. One H lies between the sites, with 1 H at 0.75 Å and 1 O at 1.67 Å. Those two atoms are 0.75 Å apart.", "energy_eV": {"HSE06": -28.447}, "of_which_Kumagai_Oba_correction_eV": 0, "nearest_atoms": ["H 0.27 0.15 -0.21", "H -0.27 -0.15 0.21", "O -1.45 -0.97 1.08", "O 1.45 0.97 -1.08", "O 1.48 -0.71 1.30", "O -1.47 0.71 -1.30", "La 0.02 1.76 1.24", "La -0.01 -1.75 -1.24", "Al -2.69 0.00 -0.02", "Al 2.70 0.00 0.01", "Al 0.01 -1.55 2.19", "Al -0.01 1.56 -2.20", "O -2.46 1.55 1.09", "O 2.46 -1.55 -1.09", "O -0.21 0.01 3.28", "O 0.21 -0.01 -3.28", "O 0.21 -3.10 1.08", "O -0.21 3.10 -1.08", "O -2.90 -1.56 -1.10", "O 2.90 1.57 1.10"]}, {"method": "HSE06", "charge": -2, "stable_for_fermi_levels_eV": [5.4, 5.46], "net_spin_μB": 0, "structure": "One H lies between the sites, with 1 H at 1.63 Å, 1 Al at 1.70 Å and 1 O at 1.97 Å. One H lies between the sites, with 1 H at 1.63 Å, 1 Al at 1.68 Å and 1 O at 1.97 Å. Those two atoms are 1.63 Å apart. Of the host's other atoms, these have drawn together: La–O from 2.85 to 2.32 Å and La–O from 2.68 to 2.24 Å.", "energy_eV": {"HSE06": -17.637}, "of_which_Kumagai_Oba_correction_eV": 0.244, "nearest_atoms": ["H -0.58 -0.33 0.47", "H 0.58 0.33 -0.47", "Al 1.30 -0.34 -1.84", "Al -1.31 -1.85 0.32", "O -1.89 -0.28 1.93", "O 1.89 1.74 -0.89", "La -1.32 1.26 -0.68", "O -0.07 -1.56 -1.15", "La 1.32 -0.23 1.45", "O 0.05 -2.41 1.49", "O 0.06 0.68 -2.84", "O 2.59 -1.15 -0.73", "O 0.05 1.90 1.42", "O -2.73 -1.14 -0.69", "Al -1.41 1.33 2.65", "Al 1.39 2.95 0.38", "O -0.06 3.53 -0.71", "O 2.77 0.38 -2.93", "O -2.64 -2.74 1.47", "O -0.09 0.43 3.70", "O 1.33 -1.73 -3.12", "O -1.34 -3.55 -0.56", "O -2.64 2.27 1.54"]}], "search": {"charges_tried": [-4, -3, -2, -1, 0, 1, 2], "r2SCAN_relaxations_in_the_small_cell": 270, "r2SCAN_relaxations_in_the_main_cell": 33, "HSE06_relaxations": 7}, "host_crystal": {"lattice": "relaxed in r²SCAN", "primitive_cell_Å": ["-2.6840 1.5496 4.3700", "-2.6840 -1.5496 -4.3700", "0.0000 -3.0992 4.3700"], "atoms_Å": ["La -2.6840 -1.5496 -1.0925", "La -2.6840 -1.5496 5.4625", "Al 0.0000 0.0000 0.0000", "Al -2.6840 -1.5496 2.1850", "O -2.8458 0.0000 3.2775", "O -2.5221 -3.0992 1.0925", "O -3.9450 -2.4646 3.2775", "O -1.4229 -0.6346 1.0925", "O -1.2610 -2.1842 3.2775", "O -4.1069 -0.9150 1.0925"], "static_permittivity_in_r2SCAN_xx_yy_zz": [25.7, 25.7, 28.8], "supercells": {"small": {"atoms": 80, "nearest_image_Å": 10.7}, "main": {"atoms": 160, "nearest_image_Å": 13.1, "matrix": [[-1, 1, -1], [-1, 1, 3], [3, 1, -1]], "k_point": [0.23, -0.23, -0.25]}, "large": {"atoms": 330, "nearest_image_Å": 16.1}}}, "notes_on_the_results": {"notes_with_values_in_HSE06_unless_they_name_another_method": ["H_i–H_i(-2) was, in r²SCAN, 0.28 eV lower in a cell that had distorted as a whole, which isn't counted."]}, "run_times": ["search of many r²SCAN relaxations, four at a time, in the small cell, 9 runs (81 to 82 atoms): 357 to 1,361 s each on 16 vCPUs (AMD EPYC, Intel Xeon).", "r²SCAN relaxation, in the main cell, 34 runs: 46 to 494 s each on 8 vCPUs (AMD EPYC, Intel Xeon).", "HSE06 band edges, in the primitive cell (10 atoms): 12 s on 32 vCPUs (AMD EPYC).", "r²SCAN band edges, in the primitive cell, 2 runs (10 atoms): 6 to 11 s each on 32 vCPUs (AMD EPYC).", "HSE06 relaxation, in the main cell, 8 runs: 6 to 18 s each on one H100.", "r²SCAN relaxation, in the large cell, 4 runs: 5 to 8 s each on one H100.", "PBE0 relaxation, in the main cell, 4 runs: 6 to 9 s each on one H100.", "PBE0 band edges, in the primitive cell (10 atoms): 12 s on 32 vCPUs (AMD EPYC).", "HSE06 band edges, in the primitive cell (10 atoms): 35 s on 16 vCPUs (Intel Xeon).", "PBE0 band edges, in the primitive cell (10 atoms): 26 s on 16 vCPUs (Intel Xeon)."]}